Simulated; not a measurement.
{"material": "Fm-3m HoS(100) on P4/nmm ZrS(001)", "family": "joints between two conductors", "design": {"substrate": "ZrS", "film": "HoS", "fit": 1}, "method": "One abrupt interface between two stoichiometric slabs in vacuum, at 0 K, with the film strained to the substrate. Indices are on the axes of each space group's standard setting. Each crystal was relaxed beforehand in r²SCAN+rVV10 in VASP. The learned potential PET-MAD ranked its faces and endings, and with D3 chose the arrangement, and but for magnetic metals and some other magnets set the film's thinning and inner displacements and each slab's far face, which DFT holds as they are. r²SCAN+rVV10 in our DFT code (PAW, 480 eV, dipole correction) relaxed up to 6 Å on each side of the interface, and the same atoms of each slab alone, for up to three pairs of endings. The values are those of the pair with the highest work of separation less the cost of its two cuts, which is the potential's less what the bare slabs gain in DFT.", "check_against_measurements": {"summary": "The works were compared with published values for 30 pairs. The 6 pairs of solid elements, whose values rest on estimated surface energies, were 0.27 J/m² off (root mean square), but the 24 of a metal on a carbide, nitride or boride, mostly measured as liquid drops and then raised by 28% (the median by which the solid metals' calculated surface energies exceed their liquids' measured surface tensions), were 1.3 J/m² too high on average, and their differences hardly beat predicting none (1.15 against 1.26 J/m²). The work functions of 41 faces, nearly all of elements, were 0.31 eV off, and 0.11 eV too low on average. Works between other compounds, and the distance, are unchecked. About a fifth of the library was added after this comparison: most of its magnets, ordered alloys and semimetals, every crystal of over 24 atoms, and those with Pr, Nd or a noble gas.", "properties": {"work of separation": {"bar": "missed, with an error in a change of 1.18 J/m², against a bar of 0.45 and 1.44 for predicting no change", "least_change_taken_as_resolved": "1.45 J/m²"}, "contact potential": {"bar": "missed, with an error in a change of 0.41 eV, against a bar of 0.30 and 0.82 for predicting no change", "least_change_taken_as_resolved": "0.45 eV"}}}, "warnings": ["The 4f electrons of Ho are held in the core, as for a trivalent atom, by pslibrary's PAW files with an added f projector that was set by agreement with VASP.", "Nothing tests how far the two crystals would react in time, or whether this interface could be grown. Other faces, endings or oxygen contents can give very different values."], "caution": "Some of these results are doubtful; see the notes after them.", "substrate": {"formula": "ZrS", "space_group": "P4/nmm", "lattice_lengths_A": [3.592, 3.592, 5.526], "face": "(001)", "cells_in_the_ending": 1, "outer_planes_before_relaxing": "S, Zr at 0.6 Å, Zr at 2.7 Å", "on_the_relaxed_bare_face": "each element's outermost atom lies at a depth of 0.0 Å for S and 0.6 Å for Zr", "bare_work_function_eV": 3.27}, "film": {"formula": "HoS", "space_group": "Fm-3m", "lattice_lengths_A": [5.457, 5.457, 5.457], "face": "(100)", "cells_in_the_ending": 1, "outer_planes_before_relaxing": "HoS, HoS at 2.7 Å", "on_the_relaxed_bare_face": "each element's outermost atom lies at a depth of 0.0 Å for S and 0.4 Å for Ho", "note": "The lattice lengths are the unstrained crystal's, and the bare levels the strained film's.", "bare_work_function_eV": 2.42}, "fit": "8 cells of HoS(100) on 9 of ZrS(001), with [010] along [100], in 116.1 Å² and 188 atoms; the film is strained by −1.3% and −1.3% in the plane and +0.5% along its normal", "values": {"work_of_separation_J_per_m2": 0.73, "shortest_distance_across_A": 2.73, "contact_potential_eV": -0.85}, "standard_errors": {}, "definitions": {"work_of_separation_J_per_m2": "The energy to part the interface into two relaxed slabs, with the film still strained.", "shortest_distance_across_A": "The shortest distance between an atom of the substrate and one of the film.", "contact_potential_eV": "The film's work function less the substrate's, on the bare faces that join."}, "search": ["the learned potential PET-MAD, with D3's dispersion, relaxed 32 placings, and has a work of separation of 0.67 J/m² for this one", "ZrS ends, before relaxing and in one cell of its face, in S, Zr at 0.6 Å, Zr at 2.7 Å", "HoS ends, before relaxing and in one cell of its face, in HoS, HoS at 2.7 Å", "the potential has no spin, and was given Y in place of Ho"], "other_endings": [], "bonding": "shortest distance across 2.73 Å (Ho–S, the film's atom first); contacts within 1.17 times their covalent radii and 0.7 Å of both atoms' shortest: Ho–S 7.8 per nm² at 2.73–3.02 Å, Ho–Zr 4.3 per nm² at 3.54–3.69 Å", "structure": {"cell_A": [[10.776, 0.0, 0.0], [0.0, 10.776, 0.0], [0.0, 0.0, 43.2]], "symbols": "S Zr Zr S S Zr Zr S S Zr Zr S S Zr Zr S S Zr Zr S S Zr Zr S S Zr Zr S S Zr Zr S S Zr Zr S S Zr Zr S S Zr Zr S S Zr Zr S S Zr Zr S S Zr Zr S S Zr Zr S S Zr Zr S S Zr Zr S S Zr Zr S S Zr Zr S S Zr Zr S S Zr Zr S S Zr Zr S S Zr Zr S S Zr Zr S S Zr Zr S S Zr Zr S S Zr Zr S Ho S Ho S Ho S Ho S Ho S Ho S Ho S Ho S Ho S Ho S Ho S Ho S Ho S Ho S Ho S Ho S Ho S Ho S Ho S Ho S Ho S Ho S Ho S Ho S Ho S Ho S Ho S Ho S Ho S Ho S Ho S Ho S Ho S Ho S Ho S Ho S Ho S Ho S Ho S Ho S", "substrate_atoms": 108, "positions_from_the_learned_potential_A": [[1.79, 10.77, 7.21], [10.77, 1.79, 7.93], [1.8, 10.77, 9.87], [0.0, 1.79, 10.58], [1.8, 0.0, 12.9], [0.0, 1.8, 13.52], [1.8, 0.0, 15.59], [0.0, 1.8, 16.21], [1.8, 0.01, 18.51], [0.01, 1.79, 19.2], [1.8, 0.0, 21.17], [0.01, 1.8, 21.92], [1.79, 3.58, 7.21], [10.77, 5.38, 7.93], [1.8, 3.58, 9.87], [0.0, 5.38, 10.58], [1.8, 3.59, 12.9], [0.0, 5.39, 13.52], [1.8, 3.59, 15.59], [0.0, 5.39, 16.21], [1.79, 3.6, 18.5], [0.01, 5.4, 19.2], [1.76, 3.6, 21.14], [0.01, 5.4, 21.92], [1.79, 7.17, 7.21], [10.77, 8.97, 7.93], [1.8, 7.17, 9.87], [0.0, 8.97, 10.58], [1.8, 7.18, 12.9], [0.0, 8.98, 13.52], [1.8, 7.18, 15.59], [0.0, 8.98, 16.21], [1.8, 7.19, 18.52], [10.76, 8.98, 19.2], [1.8, 7.2, 21.17], [10.73, 8.99, 21.86], [5.38, 10.77, 7.21], [3.59, 1.79, 7.93], [5.39, 10.77, 9.87], [3.59, 1.79, 10.58], [5.39, 0.0, 12.9], [3.59, 1.8, 13.52], [5.39, 0.0, 15.59], [3.59, 1.8, 16.21], [5.39, 0.01, 18.51], [3.59, 1.82, 19.19], [5.38, 0.0, 21.17], [3.59, 1.85, 21.86], [5.38, 3.58, 7.21], [3.59, 5.38, 7.93], [5.39, 3.58, 9.87], [3.59, 5.38, 10.58], [5.39, 3.59, 12.9], [3.59, 5.39, 13.52], [5.39, 3.59, 15.59], [3.59, 5.39, 16.21], [5.39, 3.6, 18.5], [3.6, 5.37, 19.19], [5.42, 3.6, 21.14], [3.59, 5.35, 21.86], [5.38, 7.17, 7.21], [3.59, 8.97, 7.93], [5.39, 7.17, 9.87], [3.59, 8.97, 10.58], [5.39, 7.18, 12.9], [3.59, 8.98, 13.52], [5.39, 7.18, 15.59], [3.59, 8.98, 16.21], [5.39, 7.19, 18.52], [3.6, 8.98, 19.17], [5.39, 7.19, 21.17], [3.6, 8.99, 21.84], [8.97, 10.77, 7.21], [7.18, 1.79, 7.93], [8.98, 10.77, 9.87], [7.18, 1.79, 10.58], [8.98, 0.0, 12.9], [7.18, 1.8, 13.52], [8.98, 0.0, 15.59], [7.18, 1.8, 16.21], [8.98, 0.01, 18.5], [7.18, 1.79, 19.2], [8.98, 0.04, 21.14], [7.18, 1.79, 21.91], [8.97, 3.58, 7.21], [7.18, 5.38, 7.93], [8.98, 3.58, 9.87], [7.18, 5.38, 10.58], [8.98, 3.59, 12.9], [7.18, 5.39, 13.52], [8.98, 3.59, 15.59], [7.18, 5.39, 16.21], [8.98, 3.6, 18.52], [7.18, 5.4, 19.2], [8.98, 3.6, 21.16], [7.18, 5.4, 21.92], [8.97, 7.17, 7.21], [7.18, 8.97, 7.93], [8.98, 7.17, 9.87], [7.18, 8.97, 10.58], [8.98, 7.18, 12.9], [7.18, 8.98, 13.52], [8.98, 7.18, 15.59], [7.18, 8.98, 16.21], [8.98, 7.19, 18.5], [7.21, 8.98, 19.19], [8.98, 7.15, 21.14], [7.23, 8.99, 21.86], [9.01, 3.62, 35.66], [9.01, 0.93, 35.99], [9.01, 0.92, 33.1], [9.01, 3.62, 33.01], [9.01, 3.62, 30.3], [9.01, 0.93, 30.3], [9.01, 0.93, 27.55], [9.01, 3.62, 27.48], [9.01, 3.62, 24.74], [9.0, 0.89, 24.79], [3.62, 3.62, 35.66], [3.62, 0.93, 35.99], [3.62, 0.92, 33.1], [3.62, 3.62, 33.01], [3.62, 3.62, 30.3], [3.62, 0.93, 30.3], [3.62, 0.92, 27.6], [3.62, 3.62, 27.43], [3.62, 3.62, 24.27], [3.62, 0.93, 24.91], [6.31, 0.93, 35.66], [6.31, 9.01, 35.99], [6.32, 9.01, 33.1], [6.32, 0.93, 33.01], [6.32, 0.93, 30.3], [6.32, 9.01, 30.3], [6.31, 9.01, 27.6], [6.31, 0.92, 27.44], [6.31, 0.92, 24.5], [6.32, 9.01, 24.91], [9.01, 9.01, 35.66], [9.01, 6.31, 35.99], [9.01, 6.31, 33.1], [9.01, 9.01, 33.01], [9.01, 9.01, 30.3], [9.01, 6.31, 30.3], [9.01, 6.31, 27.55], [9.0, 9.01, 27.43], [9.0, 9.01, 24.28], [9.0, 6.35, 24.78], [0.93, 0.93, 35.66], [0.93, 9.01, 35.99], [0.93, 9.01, 33.1], [0.93, 0.93, 33.01], [0.93, 0.93, 30.3], [0.93, 9.01, 30.3], [0.92, 9.01, 27.6], [0.92, 0.93, 27.44], [0.92, 0.93, 24.52], [0.91, 9.01, 24.91], [3.62, 9.01, 35.66], [3.62, 6.31, 35.99], [3.62, 6.31, 33.1], [3.62, 9.01, 33.01], [3.62, 9.01, 30.3], [3.62, 6.31, 30.3], [3.62, 6.31, 27.6], [3.62, 9.01, 27.45], [3.62, 9.0, 24.51], [3.62, 6.3, 24.91], [6.31, 6.31, 35.66], [6.31, 3.62, 35.99], [6.32, 3.62, 33.1], [6.32, 6.31, 33.01], [6.32, 6.31, 30.3], [6.32, 3.62, 30.3], [6.32, 3.62, 27.55], [6.31, 6.31, 27.44], [6.31, 6.31, 24.55], [6.28, 3.61, 24.79], [0.93, 6.31, 35.66], [0.93, 3.62, 35.99], [0.93, 3.62, 33.1], [0.93, 6.31, 33.01], [0.93, 6.31, 30.3], [0.93, 3.62, 30.3], [0.92, 3.62, 27.55], [0.92, 6.31, 27.44], [0.92, 6.31, 24.54], [0.96, 3.62, 24.78]], "relaxed_positions_A": [[1.79, 10.77, 7.21], [10.77, 1.79, 7.93], [1.8, 10.77, 9.87], [0.0, 1.79, 10.58], [1.8, 0.0, 12.9], [0.0, 1.8, 13.52], [1.8, 0.0, 15.59], [0.0, 1.8, 16.21], [1.81, -0.0, 18.47], [0.02, 1.79, 19.02], [1.8, 0.0, 21.04], [0.02, 1.78, 21.89], [1.79, 3.58, 7.21], [10.77, 5.38, 7.93], [1.8, 3.58, 9.87], [0.0, 5.38, 10.58], [1.8, 3.59, 12.9], [0.0, 5.39, 13.52], [1.8, 3.59, 15.59], [0.0, 5.39, 16.21], [1.79, 3.6, 18.44], [0.01, 5.41, 19.02], [1.68, 3.59, 21.01], [0.02, 5.41, 21.88], [1.79, 7.17, 7.21], [10.77, 8.97, 7.93], [1.8, 7.17, 9.87], [0.0, 8.97, 10.58], [1.8, 7.18, 12.9], [0.0, 8.98, 13.52], [1.8, 7.18, 15.59], [0.0, 8.98, 16.21], [1.8, 7.2, 18.47], [10.74, 8.98, 19.0], [1.8, 7.19, 21.04], [10.68, 8.99, 21.67], [5.38, 10.77, 7.21], [3.59, 1.79, 7.93], [5.39, 10.77, 9.87], [3.59, 1.79, 10.58], [5.39, 0.0, 12.9], [3.59, 1.8, 13.52], [5.39, 0.0, 15.59], [3.59, 1.8, 16.21], [5.38, -0.0, 18.47], [3.59, 1.84, 18.99], [5.39, 0.0, 21.04], [3.6, 1.9, 21.66], [5.38, 3.58, 7.21], [3.59, 5.38, 7.93], [5.39, 3.58, 9.87], [3.59, 5.38, 10.58], [5.39, 3.59, 12.9], [3.59, 5.39, 13.52], [5.39, 3.59, 15.59], [3.59, 5.39, 16.21], [5.4, 3.6, 18.44], [3.59, 5.35, 19.0], [5.51, 3.6, 21.01], [3.6, 5.3, 21.67], [5.38, 7.17, 7.21], [3.59, 8.97, 7.93], [5.39, 7.17, 9.87], [3.59, 8.97, 10.58], [5.39, 7.18, 12.9], [3.59, 8.98, 13.52], [5.39, 7.18, 15.59], [3.59, 8.98, 16.21], [5.38, 7.2, 18.47], [3.59, 8.99, 19.04], [5.39, 7.19, 21.04], [3.6, 8.98, 21.81], [8.97, 10.77, 7.21], [7.18, 1.79, 7.93], [8.98, 10.77, 9.87], [7.18, 1.79, 10.58], [8.98, 0.0, 12.9], [7.18, 1.8, 13.52], [8.98, 0.0, 15.59], [7.18, 1.8, 16.21], [8.98, 0.01, 18.44], [7.17, 1.79, 19.02], [8.98, 0.13, 21.01], [7.17, 1.78, 21.89], [8.97, 3.58, 7.21], [7.18, 5.38, 7.93], [8.98, 3.58, 9.87], [7.18, 5.38, 10.58], [8.98, 3.59, 12.9], [7.18, 5.39, 13.52], [8.98, 3.59, 15.59], [7.18, 5.39, 16.21], [8.98, 3.6, 18.48], [7.18, 5.41, 19.02], [8.98, 3.59, 21.07], [7.17, 5.41, 21.89], [8.97, 7.17, 7.21], [7.18, 8.97, 7.93], [8.98, 7.17, 9.87], [7.18, 8.97, 10.58], [8.98, 7.18, 12.9], [7.18, 8.98, 13.52], [8.98, 7.18, 15.59], [7.18, 8.98, 16.21], [8.98, 7.18, 18.44], [7.23, 8.98, 18.99], [8.98, 7.07, 21.01], [7.28, 8.99, 21.66], [9.0, 3.62, 35.5], [9.0, 0.93, 35.84], [9.0, 0.92, 32.94], [9.0, 3.62, 32.86], [9.0, 3.62, 30.14], [9.0, 0.93, 30.14], [9.0, 0.96, 27.4], [9.0, 3.62, 27.42], [9.0, 3.62, 24.76], [9.0, 0.87, 24.67], [3.61, 3.62, 35.5], [3.61, 0.93, 35.84], [3.61, 0.92, 32.94], [3.61, 3.62, 32.86], [3.61, 3.62, 30.14], [3.61, 0.93, 30.14], [3.61, 0.89, 27.4], [3.61, 3.62, 27.35], [3.61, 3.62, 23.99], [3.61, 0.95, 24.69], [6.3, 0.93, 35.5], [6.3, 9.01, 35.84], [6.31, 9.01, 32.94], [6.31, 0.93, 32.86], [6.31, 0.93, 30.14], [6.31, 9.01, 30.14], [6.27, 9.01, 27.4], [6.31, 0.93, 27.38], [6.33, 0.95, 24.62], [6.33, 9.01, 24.69], [9.0, 9.01, 35.5], [9.0, 6.31, 35.84], [9.0, 6.31, 32.94], [9.0, 9.01, 32.86], [9.0, 9.01, 30.14], [9.0, 6.31, 30.14], [9.0, 6.28, 27.4], [9.0, 9.01, 27.35], [9.0, 9.01, 23.99], [9.0, 6.37, 24.66], [0.92, 0.93, 35.5], [0.92, 9.01, 35.84], [0.92, 9.01, 32.94], [0.92, 0.93, 32.86], [0.92, 0.93, 30.14], [0.92, 9.01, 30.14], [0.95, 9.01, 27.39], [0.92, 0.93, 27.39], [0.89, 0.95, 24.63], [0.9, 9.01, 24.69], [3.61, 9.01, 35.5], [3.61, 6.31, 35.84], [3.61, 6.31, 32.94], [3.61, 9.01, 32.86], [3.61, 9.01, 30.14], [3.61, 6.31, 30.14], [3.61, 6.35, 27.39], [3.61, 9.01, 27.36], [3.61, 9.01, 24.54], [3.61, 6.29, 24.69], [6.3, 6.31, 35.5], [6.3, 3.62, 35.84], [6.31, 3.62, 32.94], [6.31, 6.31, 32.86], [6.31, 6.31, 30.14], [6.31, 3.62, 30.14], [6.34, 3.62, 27.4], [6.31, 6.31, 27.39], [6.34, 6.28, 24.64], [6.25, 3.62, 24.67], [0.92, 6.31, 35.5], [0.92, 3.62, 35.84], [0.92, 3.62, 32.94], [0.92, 6.31, 32.86], [0.92, 6.31, 30.14], [0.92, 3.62, 30.14], [0.88, 3.62, 27.4], [0.92, 6.31, 27.39], [0.89, 6.28, 24.64], [0.98, 3.62, 24.66]], "largest_force_eV_per_A": 0.039}, "notes_on_the_results": {"known_limit": "Where our DFT code holds a lanthanide's 4f shell in the core, it uses pslibrary's PAW files with an added f projector. That projector was set by agreement with VASP, so a repeat in VASP isn't wholly independent. "}, "run_times": ["structure search with the learned potential PET-MAD and D3 (188 atoms): 201 s on 16 vCPUs (AMD EPYC).", "r²SCAN+rVV10 relaxation of a slab in our DFT code, 3 runs (80 to 188 atoms): 105 to 709 s each on 16 vCPUs (Intel Xeon).", "r²SCAN+rVV10 single point of a slab in our DFT code (188 atoms): 308 s on 60 vCPUs (AMD EPYC).", "r²SCAN+rVV10 single point of a slab in our DFT code, 2 runs (80 to 108 atoms): 66 to 210 s each on 16 vCPUs (Intel Xeon)."]}